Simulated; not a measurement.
{"formula": "CuRhSe2", "space_group": "R-3m", "property": "relaxed structure and formation energy", "method": {"name": "r²SCAN", "program": "dft", "known_error": "On compounds other than oxides and halides in our tests, it missed measured formation enthalpies by 0.06 eV per atom and volumes by 1.6% on average. Its competing phases and elements may have used any of our builds. Put on one zero, their energies agreed within 0.13 meV per atom in nine of ten, but about one magnetic run in fifty ended in another state."}, "notes": ["A learned potential took the relaxation's first steps, and DFT finished it. No distortion of lower symmetry was looked for, except any that an order of spins or orbitals brings, so the crystal may be unstable against one.", "The hull is built from a list of measured and predicted phases of these elements, in the same method. Most of those were relaxed by a learned potential and then loosely by DFT, which in a few left the potential's cell as it was.", "In our tests the cohesive energies of 22 transition metals missed by 0.4 eV per atom on average, and a compound carries its elements' errors in proportion.", "The formation energy is relative to fcc Cu, fcc Rh and trigonal Se.", "Our list of phases has no other structure of this formula, so none was compared.", "r²SCAN puts Cu's and Ag's filled d levels too high, so such a compound's gap is typically 0.6 to 1.1 eV too narrow, and can close."], "caution": "Some of these results are doubtful; see the notes after them.", "structure": {"cell": {"a": 3.723, "c": 21.084}, "sites": [["Cu", "3a", 0, 0, 0], ["Rh", "3b", 0, 0, 0.5], ["Se", "6c", 0, 0, 0.107]], "relaxed_in": "r²SCAN", "before_relaxation": {"source": "a calculated one from the Alexandria database", "space_group": "R-3m", "cell": {"a": 3.777, "c": 21.161}, "sites": [["Cu", "3a", 0, 0, 0], ["Rh", "3b", 0, 0, 0.5], ["Se", "6c", 0, 0, 0.1078]]}}, "values": {"formation_energy_eV_per_atom": -0.304, "energy_above_hull_meV_per_atom": 119, "cohesive_energy_eV_per_atom": 3.9, "band_gap_eV": 0.4, "gap_is_direct": false, "least_direct_gap_eV": 1.04, "density_g_per_cm3": 6.38, "volume_Å3_per_atom": 21.09, "magnetic_order": "none", "dimensions_of_bonding": 3, "is_polar": false, "nearest_neighbours_Å": {"Cu–Se": 2.26, "Rh–Se": 2.49}, "neighbours": {"Cu": "2 Se at 2.26 Å (180° apart)", "Rh": "6 Se at 2.49 Å [RhSe₆ octahedron, angles 83 to 97°]", "Se": "1 Cu at 2.26 Å and 3 Rh at 2.49 Å"}, "shortest_distances_of_other_pairs_Å": {"Cu–Cu": 3.72, "Rh–Rh": 3.72}, "lowest_mixture_of_other_formulas": [{"formula": "CuRh2Se4", "space_group": "Fd-3m", "share_of_atoms": 0.875, "formation_energy_eV_per_atom": -0.483, "structure_is_from": "the Materials Project"}, {"formula": "Cu", "share_of_atoms": 0.125}], "energy_above_that_mixture_meV_per_atom": 119}, "notes_on_the_results": {"notes": ["With a gap as narrow as this crystal's, r²SCAN can put the wrong valley lowest, as it does in Ge.", "Through its 6 Se, Rh shares edges with 6 Rh. That count leaves out Cu.", "No moments survive from a start with parallel spins.", "The band gap is indirect, from a point near k = (0.12, 0, 1.27) to a point near k = (0, 0.31, 0.89). The least direct gap lies at a point near k = (0.02, 0.26, 0.9). Here k is in the reciprocal axes of the conventional cell."]}, "run_times": {"relaxation_and_ground_state": ["The learned potential PET-MAD, first guess at the structure, which DFT may not use (4 atoms): 12 s on 4 vCPUs (AMD EPYC).", "r²SCAN single point, 3 runs (4 atoms): from 5 s (108 k-points, spin-polarised) to 15 s (512 k-points) on 4 vCPUs, summing to 26 s.", "r²SCAN relaxation (4 atoms, 256 k-points, 5 steps): 6 s on 4 vCPUs (AMD EPYC).", "r²SCAN single point with band energies, 3 runs (4 atoms, 338 k-points): from 7 s (bands at 33 k-points) to 15 s (bands at 22 k-points) on 4 vCPUs, summing to 32 s.", "Together these used 5.1 vCPU-minutes."]}}